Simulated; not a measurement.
{"formula": "MoRhIr2", "space_group": "Amm2", "property": "electric field gradients and quadrupole couplings", "method": {"name": "r²SCAN", "program": "dft", "known_error": "These runs use's own PAW data, which differ from the ground state's."}, "notes": ["The gradients are for atoms at rest. Vzz is the tensor's principal value of largest size. A coupling is the size of eQVzz/h, for the isotope's tabulated quadrupole moment Q (Stone, IAEA, INDC(NDS)-0833, 2021). A site's number counts its element's sites in the structure's order.", "Spin–orbit coupling is left out, which can move the gradients at and beside Ir. In our tests it moved some heavy elements' by next to nothing, and Bi's in Bi₂Se₃ by over half."], "caution": "Some of these results are doubtful; see the notes after them.", "values": {"sites": {"Mo1": {"Vzz_1e21_V_per_m2": -3.96, "asymmetry": 0.47, "isotope": "95Mo", "quadrupole_coupling_size_MHz": 2.11, "highest_NQR_line_MHz": 0.607}, "Mo2": {"Vzz_1e21_V_per_m2": 0.54, "asymmetry": 0.81, "isotope": "95Mo", "quadrupole_coupling_size_MHz": 0.285, "highest_NQR_line_MHz": 0.078}, "Rh": {"Vzz_1e21_V_per_m2": -1.4, "asymmetry": 0.49}, "Ir1": {"Vzz_1e21_V_per_m2": -6.21, "asymmetry": 0.3, "Vzz_axis": "along a", "isotope": "191Ir", "quadrupole_coupling_size_MHz": 123, "highest_NQR_line_MHz": 62.2}, "Ir2": {"Vzz_1e21_V_per_m2": 1.52, "asymmetry": 0.61, "Vzz_axis": "along b (towards a neighbouring Mo)", "isotope": "191Ir", "quadrupole_coupling_size_MHz": 30.1, "highest_NQR_line_MHz": 15.9}, "Ir3": {"Vzz_1e21_V_per_m2": -2.72, "asymmetry": 0.73, "Vzz_axis": "along a", "isotope": "191Ir", "quadrupole_coupling_size_MHz": 53.6, "highest_NQR_line_MHz": 29.1}}}, "structure": {"cell": {"a": 4.373, "b": 5.483, "c": 9.512}, "sites": [["Mo", "2a", 0, 0, 0], ["Mo", "2b", 0.5, 0, 0.3346], ["Rh", "4d", 0, 0.2492, 0.2508], ["Ir", "2a", 0, 0, 0.5016], ["Ir", "2b", 0.5, 0, 0.8342], ["Ir", "4e", 0.5, 0.249, 0.5855]], "relaxed_in": "r²SCAN", "starting_structure": "a calculated one from the Open Quantum Materials Database"}, "ground_state": {"method": "r²SCAN", "program": "dft", "energy_above_hull_meV_per_atom": 0, "magnetic_order": "none"}, "notes_on_the_results": {"notes": ["At Ir2, a coarser mesh of k-points changes the gradient by 7%.", "By Löwdin's projections in the DFT code, Ir1's d orbitals hold 7.84 electrons, and dxy + dx²−y² − (dxz + dyz)/2 − dz² is +0.06, with z along the axis of Vzz; Ir2's d orbitals hold 7.85 electrons, and dxy + dx²−y² − (dxz + dyz)/2 − dz² is −0.01, with z along the axis of Vzz; Ir3's d orbitals hold 7.84 electrons, and dxy + dx²−y² − (dxz + dyz)/2 − dz² is +0.02, with z along the axis of Vzz. These counts move charge from anions to cations, so they compare only between sites with like neighbours, and to about 0.03 electron. A positive imbalance makes Vzz more positive, but uneven p orbitals, which aren't counted, often outweigh it.", "The gradient at Ir1, Ir2 and Ir3 is less sure than the known error says.", "At Mo1, Mo2 and Rh, a coarser mesh of k-points may change the gradient by up to a quarter, or by 0.04 × 10²¹ V/m² where it is small.", "Where the asymmetry is near 1, Vzz's sign and axis say little."]}, "run_times": {"this_property": ["r²SCAN single point with electric field gradients (8 atoms, 3,510 k-points): 92 s on 4 vCPUs (Intel Xeon).", "r²SCAN single point with electric field gradients on a coarser k-mesh as a check (8 atoms, 1,728 k-points): 3.4 min on 4 vCPUs (Intel Xeon).", "r²SCAN single point (8 atoms, 768 k-points): 57 s on 4 vCPUs (AMD EPYC).", "Together these used 24 vCPU-minutes."]}}